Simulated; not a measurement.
{"formula": "Ba6Sb3IBr2", "space_group": "C2/m", "property": "Bader charges", "method": {"name": "r²SCAN+rVV10, with Bader's analysis of the density", "program": "our DFT code", "known_error": "In our tests on over 100 crystals, our DFT code's and VASP's mean charges of an element differed by 0.01 e in the median, and by about 0.3 e at most, in perchlorates, where our DFT code's match a calculation with all the electrons."}, "notes": ["A Bader charge is not an oxidation state: in a salt it's usually smaller, and in an alloy it also counts how the atoms share the space.", "Our own script averages the atoms' charges, and gives any maximum of the density on a bond between two like atoms of a non-metal or metalloid to those atoms.", "The values leave out spin–orbit coupling.", "The remaining notes are on the crystal's structure and ground state.", "Without spin–orbit coupling, a narrow gap in r²SCAN+rVV10 of a compound of Sb, Te, Hg or Tl can be too wide as well as too narrow.", "With spin–orbit coupling a gap in r²SCAN+rVV10 is usually too narrow, so it needn't be nearer the real one than the gap without."], "structure": {"cell": {"a": 21.368, "b": 5.021, "c": 9.769, "beta": 100.93}, "sites": [["Ba", "4i", 0.163, 0, 0.0936], ["Ba", "4i", 0.1731, 0, 0.5752], ["Ba", "4i", 0.4968, 0, 0.7662], ["Sb", "2a", 0, 0, 0], ["Sb", "4i", 0.3344, 0, 0.6672], ["I", "2c", 0, 0, 0.5], ["Br", "4i", 0.3325, 0, 0.1654]], "relaxed_in": "r²SCAN+rVV10", "starting_structure": "a calculated one from the Alexandria database"}, "values": {"mean_charges_e": {"Ba": 1.35, "Sb": -1.85, "I": -0.84, "Br": -0.87}, "mean_basin_volumes_Å3": {"Ba": 31.4, "Sb": 59.2, "I": 54.6, "Br": 46.9}}, "ground_state": {"method": "r²SCAN+rVV10", "program": "our DFT code", "energy_above_hull_meV_per_atom": 29, "magnetic_order": "none"}, "run_times": {"this_property": ["Our DFT code, r²SCAN+rVV10 single point with Bader charges (12 atoms, 80 k-points): 9 s on 16 vCPUs (AMD EPYC)."]}}